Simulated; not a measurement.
{"formula": "Fe2PdPt", "space_group": "P4/mmm", "property": "magnetic moments under pressure", "method": {"name": "r²SCAN, from cells of slightly less and more volume with the shape and atoms relaxed, at 0 K", "program": "dft", "known_error": "In our tests of r²SCAN on three strongly magnetic metals, the net moment's fall with pressure was within 12% of the measured one in two of them, but three times too small in YFe₂, and in 29 crystals whose d ln m/d ln V was 1 or more, another meta-GGA found no magnetic order in half, and typically differed by a factor of two in the rest."}, "notes": ["The values leave out spin–orbit coupling.", "The remaining notes are on the crystal's structure and ground state.", "r²SCAN puts the magnetic metals Cr, Fe and Co too low in energy beside many of their compounds, so one that has been made can seem unstable, most of all where that element is among its competing phases.", "r²SCAN can give a metal moments that are too large, or that the real one lacks, and can choose the wrong order."], "structure": {"cell": {"a": 3.856, "c": 3.713}, "sites": [["Fe", "2e", 0, 0.5, 0.5], ["Pd", "1a", 0, 0, 0], ["Pt", "1c", 0.5, 0.5, 0]], "relaxed_in": "r²SCAN", "starting_structure": "a calculated one from the Alexandria database"}, "values": {"log_moment_slope_with_log_volume": 0.33, "hydrostatic_bulk_modulus_GPa": 199}, "ground_state": {"method": "r²SCAN", "program": "dft", "energy_above_hull_meV_per_atom": 1, "magnetic_order": "ferromagnetic"}, "notes_on_the_results": {"notes": ["With 2% less and more volume (steps of 0.02 in ln V), and the shape and atoms relaxed, in the same magnetic order, the pressure changes by +4.15 and −3.80 GPa, which is a bulk modulus of 199 GPa. Each 1% of volume changes a by 0.34% and c by 0.32%.", "The integral of the spin density's size, which is 1.95 μB per atom, changes by −0.71% when squeezed and by +0.62% when stretched, so d ln m/d ln V is 0.33. The net moment changes by −0.045 and +0.037 μB per formula unit."]}, "run_times": {"this_property": ["r²SCAN relaxation in a fixed cell, 5 runs (4 atoms, 3,744 k-points, spin-polarised, 1 step): 8 to 22 s each on 16 vCPUs, summing to 71 s."]}}